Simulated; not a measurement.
{"formula": "Mg6InSn5", "space_group": "Immm", "property": "Mössbauer parameters", "of": {"nucleus": "119Sn"}, "method": {"name": "r²SCAN", "program": "dft", "known_error": "In our tests its isomer shifts missed 27 measured ones by 0.12 mm/s on average, and its splittings were typically a quarter off, and too large for tin(II)."}, "notes": ["The parameters are for atoms at rest. Velocities are for the γ ray of 23.87 keV. The splitting has the sign of eQVzz, for the excited level's tabulated quadrupole moment Q of −132 mb (Stone, IAEA, INDC(NDS)-0833, 2021). A site's number counts its element's sites in the structure's order.", "The isomer shift is against CaSnO₃ or SnO₂, from the density at the nucleus by a straight line that is fitted to the measured shifts of 27 sites. How well it ranks similar crystals hasn't been tested.", "Spin–orbit coupling is left out, which can move the gradients at and beside In and Sn. In our tests it moved some heavy elements' by next to nothing, and Bi's in Bi₂Se₃ by over half.", "The remaining notes are on the crystal's structure and ground state.", "r²SCAN puts grey tin, the reference for Sn, about 0.1 eV per atom too far below white tin, the metal (against the real difference in Mehl et al., arXiv:2010.07168). So a metal's formation energy can be about 0.1 eV too high for each Sn atom, as our fit to measured intermetallics also finds, with a wide scatter. That changes its energy above the hull only where elemental Sn is a competing phase."], "values": {"sites": {"Sn1": {"isomer_shift_mm_per_s": 2.44, "quadrupole_splitting_mm_per_s": 0.74, "Vzz_1e21_V_per_m2": -8.89, "asymmetry": 0.22, "Vzz_axis": "along b"}, "Sn2": {"isomer_shift_mm_per_s": 2.41, "quadrupole_splitting_mm_per_s": 0.8, "Vzz_1e21_V_per_m2": -9.59, "asymmetry": 0.07, "Vzz_axis": "along b"}, "Sn3": {"isomer_shift_mm_per_s": 2.46, "quadrupole_splitting_mm_per_s": 1.06, "Vzz_1e21_V_per_m2": -12.7, "asymmetry": 0.11, "Vzz_axis": "along b"}}, "mean_isomer_shift_mm_per_s": 2.44}, "structure": {"cell": {"a": 4.655, "b": 8.545, "c": 14.088}, "sites": [["Mg", "4g", 0, 0.2532, 0], ["Mg", "8l", 0, 0.2483, 0.3329], ["In", "2b", 0, 0.5, 0.5], ["Sn", "2c", 0.5, 0.5, 0], ["Sn", "4i", 0, 0, 0.162], ["Sn", "4j", 0.5, 0, 0.331]], "relaxed_in": "r²SCAN", "starting_structure": "a calculated one from the Alexandria database"}, "ground_state": {"method": "r²SCAN", "program": "dft", "energy_above_hull_meV_per_atom": 104, "magnetic_order": "none"}, "notes_on_the_results": {"notes": ["By Löwdin's projections, Sn1's valence shell holds 1.75 s and 3.34 p electrons, of which the p orbital along the axis of Vzz holds 1.31 electrons, and the two across it 1.01 each on average; Sn2's valence shell holds 1.71 s and 3.33 p electrons, of which the p orbital along the axis of Vzz holds 1.32 electrons, and the two across it 1.00 each on average; Sn3's valence shell holds 1.76 s and 3.35 p electrons, of which the p orbital along the axis of Vzz holds 1.35 electrons, and the two across it 1.00 each on average. These counts move charge from anions to cations, so they compare only between sites with like neighbours, and to about 0.03 electron. In our tests such counts followed large changes of a gradient, but not always those of about 10%. In a few test crystals an s electron was worth about +3.6 mm/s of shift, and a p electron −0.4.", "The remaining notes are on the crystal's structure and ground state.", "The crystal's relaxation began in space group C2/m with 12 atoms in the primitive cell, and ended within 0.03 Å of the higher symmetry of space group Immm."]}, "run_times": {"this_property": ["r²SCAN single point with electric field gradients, 2 runs (12 atoms): 13 s (324 k-points) and 22 s (768 k-points) on 16 vCPUs (AMD EPYC).", "r²SCAN single point (12 atoms, 324 k-points): 21 s on 16 vCPUs (AMD EPYC).", "Together these used 15 vCPU-minutes."]}}